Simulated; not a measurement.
{"formula": "CaTa2O6", "space_group": "Pm-3", "property": "surface energy and band edges", "of": {"face": "(1 0 0)", "terminations": ["half a plane of CaO2, with O at 1.64 Å beneath it as cut", "half a plane of CaO2, with O at 1.64 Å beneath it as cut"]}, "method": {"name": "r²SCAN on a slab, with HSE06 for the band edges that are marked so", "program": "dft", "known_error": "In our tests on ten faces, ionisation energies were on average 0.4 eV off in HSE06 and 0.8 in r²SCAN, and up to 1.1 and 1.7 too low (MgO), and seven faces' affinities 0.3 and 0.4 eV off on average, and up to 0.9 and 1.2; the surface energy is untested."}, "notes": ["The band edges are the crystal's own, and leave out the face's states in the gap, which either side may hold.", "The cut leaves half of one plane on each side, and a face that ends in a whole plane can have very different values.", "The cut breaks 13.2 Ca–O (2.35 to 2.78 Å) and 6.6 Ta–O (1.98 Å) bonds per nm², for the two new faces together.", "The slab's two sides end in the same planes, but their atoms may lie differently, so its energy and stress are their means, and any pair of numbers has one for each.", "The slab is bare and stoichiometric. A learned potential (PET-OMat) chose its cut and starting positions, from which r²SCAN relaxed it, with its middle held. A reconstruction may have been missed.", "The remaining notes are on the crystal's structure and ground state.", "A real form can lie above another if it is made at high pressure or temperature. DFT can also misrank two forms, as r²SCAN puts rutile above anatase, and hcp Co above bcc.", "The gap in r²SCAN is typically 20 to 30% too narrow, by our tests.", "With spin–orbit coupling a gap in r²SCAN is usually too narrow, so it needn't be nearer the real one than the gap without."], "caution": "Some of these results are doubtful; see the notes after them.", "values": {"mean_surface_energy_J_per_m2": 1.2, "ionisation_energy_eV": [7.16, 6.26], "electron_affinity_eV": [4.16, 3.26], "ionisation_energy_hse06_eV": [7.94, 7.03], "electron_affinity_hse06_eV": [3.95, 3.04], "filled_surface_states_above_valence_top_eV": 0.12, "mean_tensile_surface_stress_averaged_over_directions_N_per_m": 1.7, "outer_atoms_move_out_from_slab_middle_A": [{"Ca": -0.47, "O": 0.05}, {"Ca": -0.01, "O": 0.11}]}, "structure": {"cell": {"a": 7.781}, "sites": [["Ca", "1a", 0, 0, 0], ["Ca", "3c", 0, 0.5, 0.5], ["Ta", "8i", 0.2508, 0.2508, 0.2508], ["O", "12j", 0, 0.2226, 0.2747], ["O", "12k", 0.5, 0.2895, 0.2173]], "relaxed_in": "r²SCAN", "starting_structure": "a calculated one from the Materials Project", "slab": {"atoms": 108, "thickness_A": 23.3, "surface_cell": {"a": 7.78, "b": 7.78, "gamma": 90.0}}}, "ground_state": {"method": "r²SCAN", "program": "dft", "energy_above_hull_meV_per_atom": 87, "magnetic_order": "none"}, "notes_on_the_results": {"notes": ["The surface energy isn't converged with thickness: a thinner slab gives 1.33 J/m².", "Relaxed in a learned potential, the crystal itself gains a little by distorting, which may have lowered this surface energy by up to 0.12 J/m².", "The surface stress isn't converged with thickness: a thinner slab gives 1.1 N/m.", "The values leave out spin–orbit coupling, which takes the crystal's gap from 3.00 to 2.86 eV, and can move both band edges.", "Another cut of this face, which the learned potential puts about as low or lower, wasn't calculated to the end or failed a check.", "The remaining notes are on the crystal's structure and ground state.", "The crystal lies 87 meV per atom above another structure of this formula, a measured one (COD 9012587) in space group Pnma.", "The ground state's band edges weren't searched for again with spin–orbit coupling, so its gap with that may be too wide."]}, "run_times": {"this_property": ["The learned potential PET-OMat, first guess at the structure, which DFT may not use (36 atoms): 7 s on 4 vCPUs (Intel Xeon).", "The learned potential PET-OMat, screening and relaxations of candidate slabs, 4 runs: from 3.5 min (at most 128 atoms, 1 face) to 9.8 min (at most 200 atoms, 3 faces) on 16 vCPUs, summing to 26 min.", "r²SCAN single point, 13 runs (cell with vacuum): from 22 s (72 atoms, 4 k-points) to 1.9 min (180 atoms, 4 k-points) on 16 vCPUs (AMD EPYC), summing to 11 min.", "r²SCAN single point, 3 runs (36 atoms): from 21 s (24 k-points) to 30 s (36 k-points) on 4 vCPUs (AMD EPYC), summing to 81 s.", "r²SCAN relaxation in a fixed cell, 8 runs (cell with vacuum): from 42 s (72 atoms, 9 k-points, 6 steps) to 5.3 min (180 atoms, 4 k-points, 12 steps) on 16 vCPUs (AMD EPYC), summing to 16 min.", "r²SCAN single point with band energies, 4 runs (cell with vacuum): from 1.9 min (108 atoms, 9 k-points, bands at 20 k-points) to 5.5 min (180 atoms, 4 k-points, bands at 14 k-points) on 16 vCPUs (AMD EPYC), summing to 12 min.", "r²SCAN single point with band energies (36 atoms, 3×3×3 k-mesh, bands at 1 k-point): 17 s on 4 vCPUs (AMD EPYC).", "HSE06 single point (36 atoms, 3×3×3 k-mesh): 25 s on 16 vCPUs (AMD EPYC).", "HSE06 single point, 2 runs (72 atoms, 4 k-points, cell with vacuum): 26 to 31 min each on 16 vCPUs (AMD EPYC).", "Together these used 33 vCPU-hours.", "These runs were for 4 cuts of its faces together."]}}